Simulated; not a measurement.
{"formula": "RbCaBiCl6", "space_group": "P-31c", "property": "electric field gradients and quadrupole couplings", "method": {"name": "r²SCAN+rVV10", "program": "dft", "known_error": "In our tests on 74 crystals, 83 quadrupole couplings of various elements lay typically 10% from the measured ones, and within 25% four times in five, though small ones can be far off."}, "notes": ["The gradients are for atoms at rest. Vzz is the tensor's principal value of largest size. A coupling is the size of eQVzz/h, for the isotope's tabulated quadrupole moment Q (Stone, IAEA, INDC(NDS)-0833, 2021, and for Bi arXiv:2503.19488). The gradients are calculated with harder PAW data than usual, which can change the gradients at elements other than Bi by about a tenth.", "Spin–orbit coupling is left out, which can move the gradients at and beside Bi. In our tests it moved some heavy elements' by next to nothing, and Bi's in Bi₂Se₃ by over half.", "The remaining notes are on the crystal's structure and ground state.", "Without spin–orbit coupling, the gap in r²SCAN+rVV10 of a compound of Pb, Bi or Po can be far wider than the real one, as it is in PbTe and Bi₂Te₃.", "With spin–orbit coupling a gap in r²SCAN+rVV10 is usually too narrow, so it needn't be nearer the real one than the gap without."], "values": {"sites": {"Rb": {"Vzz_1e21_V_per_m2": -0.007, "asymmetry": 0.0, "isotope": "87Rb", "quadrupole_coupling_size_MHz": 0.023, "highest_NQR_line_MHz": 0.011}, "Ca": {"Vzz_1e21_V_per_m2": 0.27, "asymmetry": 0.0, "isotope": "43Ca", "quadrupole_coupling_size_MHz": 0.268, "highest_NQR_line_MHz": 0.057}, "Bi": {"Vzz_1e21_V_per_m2": 0.97, "asymmetry": 0.0, "Vzz_axis": "along c", "isotope": "209Bi", "quadrupole_coupling_size_MHz": 9.9, "highest_NQR_line_MHz": 1.65}, "Cl": {"Vzz_1e21_V_per_m2": 8.17, "asymmetry": 0.42, "isotope": "35Cl", "quadrupole_coupling_size_MHz": 16.1, "highest_NQR_line_MHz": 8.31}}}, "structure": {"cell": {"a": 7.126, "c": 13.557}, "sites": [["Rb", "2b", 0, 0, 0], ["Ca", "2c", "1/3", "2/3", 0.25], ["Bi", "2d", "2/3", "1/3", 0.25], ["Cl", "12i", 0.0012, 0.3752, 0.6358]], "relaxed_in": "r²SCAN+rVV10", "starting_structure": "a calculated one from the Alexandria database"}, "ground_state": {"method": "r²SCAN+rVV10", "program": "dft", "energy_above_hull_meV_per_atom": 26, "magnetic_order": "none"}, "notes_on_the_results": {"notes": ["By Löwdin's projections, Bi's p orbital along the axis of Vzz holds 0.59 electrons, and the two across it 0.60 each on average. These counts move charge from anions to cations, so they compare only between sites with like neighbours, and to about 0.03 electron. In our tests an imbalance of under 0.2 electron followed the gradient poorly."]}, "run_times": {"this_property": ["r²SCAN+rVV10 single point with electric field gradients (18 atoms, 75 k-points, 800 eV cutoff): 26 s on 16 vCPUs (Intel Xeon).", "r²SCAN+rVV10 single point (18 atoms, 75 k-points): 16 s on 16 vCPUs (Intel Xeon).", "Together these used 11 vCPU-minutes."]}}